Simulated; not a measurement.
{"formula": "Ca2Zn4Ga3Sn", "space_group": "P-4m2", "property": "orbital make-up of the electronic states", "method": {"name": "r²SCAN, with Löwdin's projections of the states", "program": "our DFT code", "known_error": "In our tests on 61 crystals, our DFT code and VASP agreed within 0.05 eV on a centre and 1 point on a share nine times in ten, but another choice of orbitals often changes a share by 10 to 60% of itself, and typically moves a centre by 0.1 eV, or by 0.3 for an early metal's d and 0.7 for a metal's p."}, "notes": ["Our DFT code projects the states on free atoms' orbitals, made orthogonal by Löwdin's method, and our own script averages over energy, so counts and shares are approximate.", "A shell's centre is the mean energy of the middle 80% of its filled states, over all its element's atoms, and its marks are the means around their 10% and 90% points. Its count includes its share of the bonds, so a formally empty shell has one too.", "In our tests against measurement (in arXiv:1505.05245 and arXiv:2007.11150), r²SCAN put the d states of Zn and Cd 1.6 to 3.2 eV too high.", "Energies are from the Fermi level, and states are counted down to −17 eV. A shell may have gaps between its marks, so its centre is a mean and needn't be a level. Weight in a distant band can pull a mark far out, and the centre too.", "Densities of states are of both spins, and are converged to about 5%, except beside narrow peaks and in dips. Those at the Fermi level are averaged over about 0.1 eV, so beside a steep edge they take in its tail.", "The rest of the states lies in shells that aren't named, such as most elements' outer s, or in no orbital, as between the atoms. Most metals' empty p shells aren't projected on, so their neighbours' counts and shares take in part of that weight.", "The empty d shell of Ca is projected on for the shares, and not for the counts.", "The d shell of Ca is wide enough to take in part of the neighbours' states, so its weight at the Fermi level can be too high.", "These states are calculated without spin–orbit coupling, which would split Sn 5p.", "The remaining notes are on the crystal's structure and ground state.", "r²SCAN puts grey tin, the reference for Sn, about 0.1 eV per atom too far below white tin, the metal (against the real difference in Mehl et al., arXiv:2010.07168). So a metal's formation energy can be about 0.1 eV too high for each Sn atom, as our fit to measured intermetallics also finds, with a wide scatter. That changes its energy above the hull only where elemental Sn is a competing phase."], "structure": {"cell": {"a": 4.219, "c": 11.132}, "sites": [["Ca", "2g", 0, 0.5, 0.2354], ["Zn", "1a", 0, 0, 0], ["Zn", "1b", 0.5, 0.5, 0], ["Zn", "2g", 0, 0.5, 0.6511], ["Ga", "1c", 0.5, 0.5, 0.5], ["Ga", "2g", 0, 0.5, 0.8698], ["Sn", "1d", 0, 0, 0.5]], "relaxed_in": "r²SCAN", "starting_structure": "a calculated one from the Alexandria database"}, "values": {"filled_shells": {"Zn 3d": {"electrons_per_atom": 10.0, "centre_eV": -7.57, "lower_mark_eV": -8.0, "upper_mark_eV": -7.1}, "Ga 4s": {"electrons_per_atom": 1.5, "centre_eV": -6.38, "lower_mark_eV": -9.2, "upper_mark_eV": -2.2}, "Ga 4p": {"electrons_per_atom": 3.2, "centre_eV": -2.58, "lower_mark_eV": -6.9, "upper_mark_eV": -0.5}, "Sn 5s": {"electrons_per_atom": 1.5, "centre_eV": -7.61, "lower_mark_eV": -10.5, "upper_mark_eV": -2.6}, "Sn 5p": {"electrons_per_atom": 3.3, "centre_eV": -3.42, "lower_mark_eV": -7.7, "upper_mark_eV": -0.8}}, "states_at_the_fermi_level_per_eV_per_atom": 0.29, "mean_states_per_eV_per_atom_in_ranges_from_the_fermi_level": {"−1.5 to 0 eV": 0.41, "−0.3 to 0 eV": 0.33, "0 to 0.3 eV": 0.28, "0 to 1.5 eV": 0.21}, "shares_at_the_fermi_level_percent": {"Ga 4p": 50, "Ca 3d": 18, "Sn 5p": 9, "Ga 4s": 4, "Zn 3d": 2, "Sn 5s": 1, "the rest": 15}, "states_at_the_fermi_level_per_eV_per_atom_of_its_element": {"Ca 3d": 0.27, "Zn 3d": 0.012, "Ga 4s": 0.042, "Ga 4p": 0.49, "Sn 5s": 0.042, "Sn 5p": 0.27}}, "ground_state": {"method": "r²SCAN", "program": "our DFT code", "energy_above_hull_meV_per_atom": 44, "magnetic_order": "none"}, "notes_on_the_results": {"notes": ["Within 1.5 eV of the Fermi level the density of states, per eV and atom and averaged over about 0.1 eV, is highest (0.47) at −1.20 eV. Within 1.5 eV of the Fermi level it is lowest (0.13) at +1.30 eV."]}, "run_times": {"this_property": ["Our DFT code, r²SCAN single point with density of states, 2 runs (10 atoms, 324 k-points, 1,536-point k-mesh for the density of states): 32 to 48 s each on 16 vCPUs (AMD EPYC).", "Of these, the runs added for the analysis of the shells (methods run: r²SCAN) used 8.5 vCPU-minutes.", "Of these, the runs added for the analysis of the Fermi level (methods run: r²SCAN) used 13 vCPU-minutes.", "A calculation may also rest on runs that weren't added for it."]}}